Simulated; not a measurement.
{"title": "The residual resistivity of Ta2N (anti-CdI2 type) with H on sites of N, 6.1 for each 100 of all its sites, which is 18% of its N sites", "composition, at.%": {"Ta": 66.7, "N": 27.3, "H": 6.1}, "the perfect crystal": "Ta2N (anti-CdI2 type), P-3m1 (164)", "series": ["The residual resistivity of Ta2N (anti-CdI2 type) with H on sites of N", "The residual resistivity of Ta2N (anti-CdI2 type) with defects, about 6 for each 100 of all the crystal's sites", "The residual resistivity of nitrides with H on sites of N, about 6 for each 100 of all the crystal's sites"], "method": "The Kubo–Greenwood formula, summed by our own script on the levels and velocities of plane-wave PAW DFT in VASP 6.6.1, in r²SCAN, PBEsol and LDA, all on structures that PBEsol relaxed at 520 eV on 2×2×2 k-points. Each method has one self-consistent run on each cell, on 8 other inequivalent k-points, at 400 eV, with a Gaussian smearing of 0.1 eV and the PBE PAW datasets H, N and Ta. The runs have no spin, and no moments were tried. A periodic cell conducts perfectly by itself, so each one's conductivity, as a mean over directions, was summed with an added scattering rate η of 0.1 to 0.5 eV (a Lorentzian's half width), and fitted to 1/(ρ + aη) + cη. The result is the cells' mean ρ, and the extrapolation is our own. The atoms are at rest, so it leaves out phonons, as well as grain boundaries, surfaces, spin–orbit coupling and localisation beyond the cell.", "structures found by": "Three supercells of different shapes each had 132 Ta and 66 N sites. In each, 12 random N atoms were replaced by H. Each cell was shaken and relaxed on the learned potential PET-MAD, and PBEsol then relaxed its atoms and its cell. The disorder is frozen in, and wasn't annealed. We didn't calculate whether the crystal would hold so much, or would hold it in this form, so a real film may instead have other defects, clusters or a second phase.", "our tests": "We compared about 680 of our results with about 3 defects for each 100 sites, in PBEsol, with the dilute limit by another method and program, which they needn't match exactly. In hosts with ample carriers, about 530 defects with no spin gave a median of 0.99 times that limit, with four fifths between 0.78 and 1.22 times, and all between 0.3 and 2.5. Another 70 weak scatterers, whose limit is under 5 µΩ·cm, gave 0.8 to 2.3 times, and 34 that were run with spin 0.2 to 1.9. In semimetals and other hosts with few carriers, 46 gave 0.1 to 3.3 times. That leaves out the cases that we call unresolved and ten whose guests lay in another place, and no larger amount was compared. The functionals share these errors, so their spread is no bound on them.", "lab check": "This method narrowly passed its lab check on crystals. r²SCAN (or PBEsol, for three with moments) was off by a factor of 1.32 on average, where our limit for passing is 1.35, against the measured residual resistivities of 21 crystals with 2 to 26% of vacancies or solutes. It gave 0.6 to 1.3 times the measured value, but 3.5 times for one nitride whose perfect crystal is unstable. It put in the right order all ten pairs that differ only in amount, and whose measured values differ by over 20%. None had interstitials or exchanged atoms, and none was of NiAl, TiN, Ru, Mo, Rh or Ir.", "results": {"r²SCAN": {"the residual resistivity, in µΩ·cm": 76.0, "the same from each cell alone, µΩ·cm": [76.8, 75.9, 75.4], "the same from η of 0.2 to 0.6 eV, µΩ·cm": 82.0, "the same for the perfect crystal, which should give zero, µΩ·cm": 1.1, "states at the Fermi level, per eV and atom": 0.43, "the perfect crystal's states there": 0.37}, "PBEsol": {"the residual resistivity, in µΩ·cm": 78.4, "the same from each cell alone, µΩ·cm": [77.3, 79.4, 78.6], "the same from η of 0.2 to 0.6 eV, µΩ·cm": 84.3, "the same for the perfect crystal, which should give zero, µΩ·cm": 1.0, "states at the Fermi level, per eV and atom": 0.46, "the perfect crystal's states there": 0.37}, "LDA": {"the residual resistivity, in µΩ·cm": 78.6, "the same from each cell alone, µΩ·cm": [76.8, 79.9, 79.2], "the same from η of 0.2 to 0.6 eV, µΩ·cm": 84.6, "the same for the perfect crystal, which should give zero, µΩ·cm": 1.0, "states at the Fermi level, per eV and atom": 0.46, "the perfect crystal's states there": 0.38}}, "the methods' range, as % of their mean": 3, "the resistivity over the number of defects for each 100 of all the sites, µΩ·cm": {"r²SCAN": 13, "PBEsol": 13, "LDA": 13}, "the relaxed cells, in PBEsol": {"density, g/cm³": 15.8, "the perfect crystal's density, g/cm³": 15.8, "swelling over the perfect crystal with as many sites, % by volume (unsure by 0.5 points or more)": -0.9, "the largest principal strain of any cell against the perfect crystal, at equal volumes, % (unsure by up to 2 points)": 1.5, "rms move of the atoms from their sites, Å": 0.03, "shortest and typical distance from an atom of the first element to the nearest of the second, Å": {"H–H": [2.96, 2.99], "H–N": [2.98, 3.02], "H–Ta": [2.12, 2.13], "N–N": [3.01, 3.04], "N–Ta": [2.13, 2.14], "Ta–Ta": [2.91, 2.95]}}, "the first cell": {"vectors, Å": [[6.105, -5.267, 9.728], [9.166, 10.576, 0.016], [-7.609, 7.924, 9.744]], "atoms, Å": [["H", -1.55, 2.64, 9.74], ["H", -3.02, 5.26, 9.74], ["H", 3.06, 0.02, 9.74], ["H", 1.52, 2.66, 4.86], ["H", 0.05, 5.29, 14.6], ["H", -2.98, 10.54, 9.78], ["H", 3.04, 5.31, 14.61], ["H", 1.5, 7.96, 9.77], ["H", 0.01, 10.53, 9.76], ["H", 6.12, 10.63, 9.72], ["H", 6.16, 10.58, 14.63], ["H", 9.16, 10.58, 14.61], ["N", -7.59, 7.92, 9.75], ["N", -1.52, 2.65, 4.85], ["N", -1.49, 2.65, 14.63], ["N", -3.0, 5.29, 14.63], ["N", -4.52, 7.91, 9.76], ["N", 4.59, -2.61, 9.73], ["N", 3.07, 0.01, 4.87], ["N", 3.03, 0.02, 14.6], ["N", 1.52, 2.65, 9.74], ["N", 1.53, 2.66, 14.61], ["N", -0.01, 5.28, 4.87], ["N", 0.0, 5.29, 9.73], ["N", -1.5, 7.92, 9.74], ["N", -1.48, 7.92, 14.63], ["N", 7.66, -2.64, 9.74], ["N", 6.1, 0.02, 9.74], ["N", 4.58, 2.64, 4.88], ["N", 4.56, 2.66, 9.74], ["N", 4.57, 2.67, 14.59], ["N", 3.04, 5.28, 4.88], ["N", 3.04, 5.33, 9.73], ["N", 1.52, 7.93, 4.86], ["N", 1.57, 7.92, 14.62], ["N", -1.49, 13.18, 9.76], ["N", 9.18, 0.0, 9.74], ["N", 0.05, 10.56, 14.64], ["N", 7.64, 2.65, 9.74], ["N", 6.12, 5.3, 4.89], ["N", 6.1, 5.31, 9.74], ["N", 6.09, 5.33, 14.59], ["N", 4.57, 7.92, 4.87], ["N", 4.58, 7.96, 9.73], ["N", 4.61, 7.95, 14.61], ["N", 3.03, 10.6, 4.87], ["N", 3.07, 10.59, 9.75], ["N", 3.1, 10.57, 14.63], ["N", 1.56, 13.19, 9.76], ["N", 0.04, 15.83, 9.77], ["N", 10.7, 2.65, 9.74], ["N", 9.18, 5.3, 4.88], ["N", 9.16, 5.33, 9.74], ["N", 7.65, 7.94, 4.87], ["N", 7.62, 7.97, 9.74], ["N", 7.64, 7.97, 14.61], ["N", 6.1, 10.58, 4.86], ["N", 4.57, 13.24, 4.87], ["N", 4.61, 13.2, 9.76], ["N", 4.63, 13.22, 14.64], ["N", 3.11, 15.83, 9.77], ["N", 12.22, 5.32, 9.74], ["N", 10.72, 7.93, 4.88], ["N", 10.69, 7.98, 9.74], ["N", 9.18, 10.59, 4.87], ["N", 9.16, 10.61, 9.74], ["Ta", 0.01, 1.75, 1.23], ["Ta", 1.54, 0.9, 3.61], ["Ta", -1.52, 4.39, 6.09], ["Ta", -0.02, 3.54, 8.49], ["Ta", -1.54, 4.39, 10.98], ["Ta", 0.04, 3.53, 13.36], ["Ta", -1.47, 4.41, 15.88], ["Ta", 0.06, 3.53, 18.25], ["Ta", -3.01, 7.03, 11.01], ["Ta", -1.46, 6.17, 13.4], ["Ta", 4.62, -0.88, 6.11], ["Ta", 6.11, -1.74, 8.51], ["Ta", -4.52, 9.67, 10.99], ["Ta", 4.59, 0.89, 3.64], ["Ta", 4.58, -0.86, 10.98], ["Ta", 0.02, 3.52, 3.62], ["Ta", 3.06, 1.77, 6.11], ["Ta", 4.57, 0.9, 8.49], ["Ta", 3.05, 1.77, 10.98], ["Ta", 4.57, 0.91, 13.36], ["Ta", 3.04, 1.78, 15.84], ["Ta", -1.5, 6.16, 8.47], ["Ta", 1.52, 4.39, 6.13], ["Ta", 3.05, 3.53, 8.5], ["Ta", 1.51, 4.43, 10.96], ["Ta", 3.04, 3.57, 13.34], ["Ta", 1.55, 4.43, 15.86], ["Ta", -3.0, 8.77, 8.5], ["Ta", -0.01, 7.05, 6.1], ["Ta", 1.52, 6.2, 8.48], ["Ta", 0.0, 7.06, 10.99], ["Ta", 1.56, 6.17, 13.36], ["Ta", 0.06, 7.04, 15.89], ["Ta", 1.58, 6.17, 18.27], ["Ta", -1.48, 9.67, 11.02], ["Ta", 0.04, 8.79, 13.4], ["Ta", 6.12, 1.76, 6.13], ["Ta", 7.64, 0.89, 8.5], ["Ta", 4.61, 4.38, 1.27], ["Ta", 6.13, 3.52, 3.66], ["Ta", 7.66, -0.87, 10.97], ["Ta", 3.05, 3.52, 3.64], ["Ta", 6.1, 1.77, 10.98], ["Ta", 1.53, 6.15, 3.62], ["Ta", 4.57, 4.4, 6.12], ["Ta", 6.11, 3.54, 8.49], ["Ta", 4.57, 4.43, 10.97], ["Ta", 6.08, 3.56, 13.35], ["Ta", 4.56, 4.43, 15.81], ["Ta", 0.0, 8.82, 8.47], ["Ta", 3.04, 7.05, 6.11], ["Ta", 4.56, 6.21, 8.49], ["Ta", 3.03, 7.09, 10.96], ["Ta", 4.57, 6.2, 13.34], ["Ta", 3.07, 7.05, 15.86], ["Ta", -1.49, 11.43, 8.51], ["Ta", 1.52, 9.7, 6.1], ["Ta", 3.06, 8.85, 8.48], ["Ta", 1.52, 9.69, 11.01], ["Ta", 3.11, 8.83, 13.37], ["Ta", 1.57, 9.69, 15.88], ["Ta", 3.1, 8.8, 18.23], ["Ta", 0.02, 12.29, 11.0], ["Ta", 1.57, 11.46, 13.4], ["Ta", 6.12, 7.03, 1.26], ["Ta", 7.65, 6.16, 3.63], ["Ta", 9.17, 1.78, 10.98], ["Ta", 4.59, 6.16, 3.63], ["Ta", 7.65, 4.42, 6.13], ["Ta", 9.17, 3.54, 8.5], ["Ta", 7.63, 4.43, 10.98], ["Ta", 3.04, 8.81, 3.63], ["Ta", 6.11, 7.07, 6.12], ["Ta", 7.63, 6.19, 8.5], ["Ta", 6.1, 7.09, 10.99], ["Ta", 7.63, 6.21, 13.35], ["Ta", 6.1, 7.07, 15.85], ["Ta", 1.54, 11.44, 8.5], ["Ta", 4.56, 9.69, 6.1], ["Ta", 6.11, 8.86, 8.49], ["Ta", 4.58, 9.7, 10.98], ["Ta", 6.14, 8.86, 13.36], ["Ta", 4.63, 9.71, 15.87], ["Ta", 0.04, 14.06, 8.52], ["Ta", 3.05, 12.35, 6.14], ["Ta", 4.61, 11.47, 8.49], ["Ta", 3.08, 12.31, 11.02], ["Ta", 4.64, 11.47, 13.4], ["Ta", 3.11, 12.33, 15.87], ["Ta", 12.23, 3.54, 8.52], ["Ta", 1.57, 14.96, 11.01], ["Ta", 3.1, 14.1, 13.38], ["Ta", 7.65, 9.69, 1.26], ["Ta", 9.18, 8.82, 3.64], ["Ta", 10.69, 4.43, 10.98], ["Ta", 6.11, 8.81, 3.63], ["Ta", 9.18, 7.06, 6.13], ["Ta", 10.69, 6.2, 8.5], ["Ta", 9.16, 7.09, 10.98], ["Ta", 4.57, 11.46, 3.62], ["Ta", 7.63, 9.7, 6.11], ["Ta", 9.15, 8.86, 8.49], ["Ta", 7.63, 9.73, 10.96], ["Ta", 9.15, 8.86, 13.34], ["Ta", 7.64, 9.71, 15.88], ["Ta", 3.1, 14.09, 8.52], ["Ta", 6.1, 12.34, 6.08], ["Ta", 7.63, 11.49, 8.47], ["Ta", 6.12, 12.34, 11.01], ["Ta", 7.67, 11.47, 13.39], ["Ta", 6.16, 12.33, 15.89], ["Ta", 7.68, 11.46, 18.28], ["Ta", 4.56, 14.98, 6.11], ["Ta", -3.04, 3.5, 8.46], ["Ta", 4.64, 14.95, 11.02], ["Ta", 6.16, 14.09, 13.41], ["Ta", 12.24, 7.06, 6.14], ["Ta", 13.76, 6.19, 8.5], ["Ta", -6.05, 7.02, 11.0], ["Ta", -4.53, 6.16, 13.38], ["Ta", 12.22, 7.09, 10.99], ["Ta", 7.65, 11.47, 3.63], ["Ta", 1.54, -0.86, 6.09], ["Ta", 3.05, -1.72, 8.49], ["Ta", 10.7, 9.73, 10.97], ["Ta", 3.03, -1.73, 13.35], ["Ta", 0.01, 1.76, 6.1], ["Ta", 1.51, 0.91, 8.48], ["Ta", 0.01, 1.77, 10.98], ["Ta", 1.5, 0.91, 13.36], ["Ta", 0.01, 1.79, 15.89], ["Ta", -4.53, 6.14, 8.52]]}, "run_times": ["relaxations with the learned potential PET-MAD, and not DFT, 4 runs (198 atoms): 35 to 132 s each on 4 vCPUs (AMD EPYC, Intel Xeon).", "PBEsol relaxation, in VASP, 7 runs (198 atoms): 1,217 to 4,882 s each on 32 vCPUs (AMD EPYC, Intel Xeon).", "r²SCAN single point with optical matrix elements, in VASP, 6 runs (198 atoms): 1,182 to 2,525 s each on 32 vCPUs (AMD EPYC, Intel Xeon).", "PBEsol single point with optical matrix elements, in VASP, 6 runs (198 atoms): 819 to 2,249 s each on 32 vCPUs (AMD EPYC, Intel Xeon).", "LDA single point with optical matrix elements, in VASP, 6 runs (198 atoms): 813 to 1,481 s each on 32 vCPUs (AMD EPYC, Intel Xeon)."]}